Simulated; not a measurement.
{"material": "amorphous Be₀.₆La₀.₄O₁.₀₃N₀.₁₁ on GaN", "family": "amorphous insulators on GaN and silicon carbide", "design": {"channel": "GaN", "host": "Be", "guest": "La", "share": 0.4, "nitrogen": 0.1}, "what": "one periodic stack of amorphous Be₀.₆La₀.₄O₁.₀₃N₀.₁₁ and GaN(0001), with two interfaces", "formula": "Be35Ga120La23H18N127O68", "method": "Quenched from the melt with the learned potential PET-MAD, and partly relaxed in r²SCAN with the channel's inner planes held. The barriers use this stack's line-up, HSE06 edges for the channel, and dielectric-dependent PBE0 edges for the vibrating glass. The channel is two mirrored halves, whose backs are capped with hydrogen and face each other across a gap.", "check_against_measurements": {"summary": "Barriers for holes were compared with 18 photoemission values from three groups, mostly of simple oxides on GaN. A change of insulator within one group's values was 0.63 eV off, against 1.03 eV for predicting no change, but among the metal oxides alone it was hardly better than predicting no change. Barriers for electrons failed the same check (1.6 eV off, no better than no change), and oxynitrides, the interface's own dipole and the other properties are unchecked.", "properties": {"barrier for holes": {"bar": "missed, with an error in a change of 0.63 eV, where 0.5 was allowed and predicting no change gives 1.03", "least_change_taken_as_resolved": "0.65 eV"}}, "failed": {"barrier for electrons": "an error in a change of 1.63 eV, against a bar of 0.50 and 1.60 for predicting no change"}}, "known_limit": "Against 12 measured cases on GaN and SiC, ten of this method's conduction edges were within about 0.8 eV, as often high as low. MgO's was about 3 eV too low, and that of an oxide of Al and Ti 1.5 eV too high. So a change in the barrier for electrons between insulators was no better than predicting none.", "caveats": ["By our own rule, a cell is partly crystallised if its cations' strongest Bragg peak is over half a perfect crystal's. Glassy ones have 0.15 to 0.4 of it, and some lie between.", "The hybrid's gaps of these glasses can miss those of real films by about 2 eV either way. Silica's is 9.9 eV against a measured 8.9 (Afanas'ev and Stesmans, 2000), and MgO's barriers on GaN are 2.3 eV for holes and 0.1 for electrons, against a measured 1.2 and 2.8 (Supardan and colleagues, 2019)."], "quench_ps": 13.8, "partly_crystallised": false, "strongest_bragg_peak_of_the_cations": 0.18, "barriers_ev": {"electrons": 1.896, "holes": 0.094}, "r2scan_gap_at_one_k_point_ev": 1.917, "largest_force_left_ev_angstrom": 0.143, "structure_from_learned_potential": {"lattice_angstrom": [[9.567, 5.524, 0.0], [-9.567, 5.524, 0.0], [0.0, 0.0, 46.053]], "sites_fractional": [["Ga", 0.0055, 0.5, 0.6092], ["Ga", 0.167, 0.8291, 0.6109], ["Ga", 0.0004, 0.0015, 0.6087], ["Ga", 0.1668, 0.3325, 0.6086], ["Ga", 0.3355, 0.6601, 0.6052], ["Ga", 0.3295, 0.1687, 0.6082], ["Ga", 0.5069, 0.4949, 0.6111], ["Ga", 0.6684, 0.8362, 0.609], ["Ga", 0.5003, 0.0054, 0.6107], ["Ga", 0.6707, 0.3301, 0.6058], ["Ga", 0.8374, 0.6639, 0.6091], ["Ga", 0.8346, 0.1643, 0.6076], ["N", 0.1688, 0.6663, 0.5947], ["N", 0.3307, 0.9998, 0.5967], ["N", 0.1639, 0.1663, 0.5942], ["N", 0.3389, 0.4911, 0.5947], ["N", 0.5005, 0.8363, 0.5959], ["N", 0.5014, 0.3293, 0.5947], ["N", 0.6684, 0.6659, 0.597], ["N", 0.8345, 0.9988, 0.5943], ["N", 0.6676, 0.1616, 0.5944], ["N", 0.84, 0.5004, 0.5944], ["N", 0.0015, 0.8337, 0.5964], ["N", 0.0008, 0.3322, 0.5947], ["Ga", 0.1661, 0.6668, 0.5525], ["Ga", 0.333, 0.9997, 0.5535], ["Ga", 0.1661, 0.1667, 0.5523], ["Ga", 0.3342, 0.4976, 0.5524], ["Ga", 0.5009, 0.8349, 0.553], ["Ga", 0.4996, 0.3332, 0.5525], ["Ga", 0.6665, 0.6662, 0.5535], ["Ga", 0.8337, 0.9999, 0.5523], ["Ga", 0.6665, 0.1652, 0.5522], ["Ga", 0.8349, 0.5006, 0.5523], ["Ga", 0.0005, 0.8336, 0.5533], ["Ga", 0.0002, 0.3334, 0.5525], ["N", 0.0, 0.5, 0.539], ["N", 0.1667, 0.8333, 0.539], ["N", 0.0, 0.0, 0.539], ["N", 0.1667, 0.3333, 0.539], ["N", 0.3333, 0.6667, 0.539], ["N", 0.3333, 0.1667, 0.539], ["N", 0.5, 0.5, 0.539], ["N", 0.6667, 0.8333, 0.539], ["N", 0.5, 0.0, 0.539], ["N", 0.6667, 0.3333, 0.539], ["N", 0.8333, 0.6667, 0.539], ["N", 0.8333, 0.1667, 0.539], ["Ga", 0.0, 0.5, 0.4965], ["Ga", 0.1667, 0.8333, 0.4965], ["Ga", 0.0, 0.0, 0.4965], ["Ga", 0.1667, 0.3333, 0.4965], ["Ga", 0.3333, 0.6667, 0.4965], ["Ga", 0.3333, 0.1667, 0.4965], ["Ga", 0.5, 0.5, 0.4965], ["Ga", 0.6667, 0.8333, 0.4965], ["Ga", 0.5, 0.0, 0.4965], ["Ga", 0.6667, 0.3333, 0.4965], ["Ga", 0.8333, 0.6667, 0.4965], ["Ga", 0.8333, 0.1667, 0.4965], ["N", 0.1667, 0.6667, 0.4826], ["N", 0.3333, 1.0, 0.4826], ["N", 0.1667, 0.1667, 0.4826], ["N", 0.3333, 0.5, 0.4826], ["N", 0.5, 0.8333, 0.4826], ["N", 0.5, 0.3333, 0.4826], ["N", 0.6667, 0.6667, 0.4826], ["N", 0.8333, 1.0, 0.4826], ["N", 0.6667, 0.1667, 0.4826], ["N", 0.8333, 0.5, 0.4826], ["N", 0.0, 0.8333, 0.4826], ["N", 1.0, 0.3333, 0.4826], ["Ga", 0.1667, 0.6667, 0.4401], ["Ga", 0.3333, 1.0, 0.4401], ["Ga", 0.1667, 0.1667, 0.4401], ["Ga", 0.3333, 0.5, 0.4401], ["Ga", 0.5, 0.8333, 0.4401], ["Ga", 0.5, 0.3333, 0.4401], ["Ga", 0.6667, 0.6667, 0.4401], ["Ga", 0.8333, 1.0, 0.4401], ["Ga", 0.6667, 0.1667, 0.4401], ["Ga", 0.8333, 0.5, 0.4401], ["Ga", 0.0, 0.8333, 0.4401], ["Ga", 1.0, 0.3333, 0.4401], ["N", 0.0, 0.5, 0.4262], ["N", 0.1667, 0.8333, 0.4262], ["N", 0.0, 0.0, 0.4262], ["N", 0.1667, 0.3333, 0.4262], ["N", 0.3333, 0.6667, 0.4262], ["N", 0.3333, 0.1667, 0.4262], ["N", 0.5, 0.5, 0.4262], ["N", 0.6667, 0.8333, 0.4262], ["N", 0.5, 0.0, 0.4262], ["N", 0.6667, 0.3333, 0.4262], ["N", 0.8333, 0.6667, 0.4262], ["N", 0.8333, 0.1667, 0.4262], ["Ga", 0.0, 0.5, 0.3837], ["Ga", 0.1667, 0.8333, 0.3837], ["Ga", 0.0, 0.0, 0.3837], ["Ga", 0.1667, 0.3333, 0.3837], ["Ga", 0.3333, 0.6667, 0.3837], ["Ga", 0.3333, 0.1667, 0.3837], ["Ga", 0.5, 0.5, 0.3837], ["Ga", 0.6667, 0.8333, 0.3837], ["Ga", 0.5, 0.0, 0.3837], ["Ga", 0.6667, 0.3333, 0.3837], ["Ga", 0.8333, 0.6667, 0.3837], ["Ga", 0.8333, 0.1667, 0.3837], ["N", 0.1667, 0.6667, 0.3698], ["N", 0.3333, 1.0, 0.3698], ["N", 0.1667, 0.1667, 0.3698], ["N", 0.3333, 0.5, 0.3698], ["N", 0.5, 0.8333, 0.3698], ["N", 0.5, 0.3333, 0.3698], ["N", 0.6667, 0.6667, 0.3698], ["N", 0.8333, 1.0, 0.3698], ["N", 0.6667, 0.1667, 0.3698], ["N", 0.8333, 0.5, 0.3698], ["N", 0.0, 0.8333, 0.3698], ["N", 1.0, 0.3333, 0.3698], ["H", 0.3333, 1.0, 0.3476], ["H", 0.1667, 0.1667, 0.3476], ["H", 0.3333, 0.5, 0.3476], ["H", 0.5, 0.8333, 0.3476], ["H", 0.6667, 0.6667, 0.3476], ["H", 0.6667, 0.1667, 0.3476], ["H", 0.8333, 0.5, 0.3476], ["H", 0.0, 0.8333, 0.3476], ["H", 1.0, 0.3333, 0.3476], ["Ga", 0.0, 0.4994, 0.0031], ["Ga", 0.1681, 0.8381, 0.0003], ["Ga", 0.0025, 0.0062, 0.0007], ["Ga", 0.1637, 0.3358, 0.0012], ["Ga", 0.3332, 0.6708, 0.0003], ["Ga", 0.3342, 0.1673, 0.0008], ["Ga", 0.4908, 0.5003, 0.9945], ["Ga", 0.6729, 0.8352, 0.9998], ["Ga", 0.5, 0.0074, 0.9995], ["Ga", 0.669, 0.336, 0.0005], ["Ga", 0.8314, 0.6601, 0.9996], ["Ga", 0.8301, 0.1638, 0.0032], ["N", 0.167, 0.6709, 0.0143], ["N", 0.3343, 0.002, 0.0148], ["N", 0.1692, 0.1706, 0.0142], ["N", 0.3335, 0.5029, 0.0136], ["N", 0.5041, 0.8396, 0.012], ["N", 0.5004, 0.3395, 0.0115], ["N", 0.6614, 0.6609, 0.0113], ["N", 0.8346, 0.9987, 0.0158], ["N", 0.6642, 0.1683, 0.0148], ["N", 0.8323, 0.4993, 0.0156], ["N", 0.9972, 0.8337, 0.0126], ["N", 0.9975, 0.3311, 0.0155], ["Ga", 0.1672, 0.6677, 0.0567], ["Ga", 0.3337, 0.0002, 0.0568], ["Ga", 0.1669, 0.1671, 0.0566], ["Ga", 0.3345, 0.5005, 0.056], ["Ga", 0.501, 0.8347, 0.0557], ["Ga", 0.5003, 0.3353, 0.0554], ["Ga", 0.6651, 0.6649, 0.0552], ["Ga", 0.8335, 0.9993, 0.0573], ["Ga", 0.6659, 0.1668, 0.0569], ["Ga", 0.8329, 0.4999, 0.0572], ["Ga", 0.9995, 0.8332, 0.0559], ["Ga", 0.0001, 0.333, 0.0574], ["N", 0.0, 0.5, 0.0703], ["N", 0.1667, 0.8333, 0.0703], ["N", 0.0, 0.0, 0.0703], ["N", 0.1667, 0.3333, 0.0703], ["N", 0.3333, 0.6667, 0.0703], ["N", 0.3333, 0.1667, 0.0703], ["N", 0.5, 0.5, 0.0703], ["N", 0.6667, 0.8333, 0.0703], ["N", 0.5, 0.0, 0.0703], ["N", 0.6667, 0.3333, 0.0703], ["N", 0.8333, 0.6667, 0.0703], ["N", 0.8333, 0.1667, 0.0703], ["Ga", 0.0, 0.5, 0.1128], ["Ga", 0.1667, 0.8333, 0.1128], ["Ga", 0.0, 0.0, 0.1128], ["Ga", 0.1667, 0.3333, 0.1128], ["Ga", 0.3333, 0.6667, 0.1128], ["Ga", 0.3333, 0.1667, 0.1128], ["Ga", 0.5, 0.5, 0.1128], ["Ga", 0.6667, 0.8333, 0.1128], ["Ga", 0.5, 0.0, 0.1128], ["Ga", 0.6667, 0.3333, 0.1128], ["Ga", 0.8333, 0.6667, 0.1128], ["Ga", 0.8333, 0.1667, 0.1128], ["N", 0.1667, 0.6667, 0.1267], ["N", 0.3333, 1.0, 0.1267], ["N", 0.1667, 0.1667, 0.1267], ["N", 0.3333, 0.5, 0.1267], ["N", 0.5, 0.8333, 0.1267], ["N", 0.5, 0.3333, 0.1267], ["N", 0.6667, 0.6667, 0.1267], ["N", 0.8333, 1.0, 0.1267], ["N", 0.6667, 0.1667, 0.1267], ["N", 0.8333, 0.5, 0.1267], ["N", 0.0, 0.8333, 0.1267], ["N", 1.0, 0.3333, 0.1267], ["Ga", 0.1667, 0.6667, 0.1692], ["Ga", 0.3333, 1.0, 0.1692], ["Ga", 0.1667, 0.1667, 0.1692], ["Ga", 0.3333, 0.5, 0.1692], ["Ga", 0.5, 0.8333, 0.1692], ["Ga", 0.5, 0.3333, 0.1692], ["Ga", 0.6667, 0.6667, 0.1692], ["Ga", 0.8333, 1.0, 0.1692], ["Ga", 0.6667, 0.1667, 0.1692], ["Ga", 0.8333, 0.5, 0.1692], ["Ga", 0.0, 0.8333, 0.1692], ["Ga", 1.0, 0.3333, 0.1692], ["N", 0.0, 0.5, 0.1831], ["N", 0.1667, 0.8333, 0.1831], ["N", 0.0, 0.0, 0.1831], ["N", 0.1667, 0.3333, 0.1831], ["N", 0.3333, 0.6667, 0.1831], ["N", 0.3333, 0.1667, 0.1831], ["N", 0.5, 0.5, 0.1831], ["N", 0.6667, 0.8333, 0.1831], ["N", 0.5, 0.0, 0.1831], ["N", 0.6667, 0.3333, 0.1831], ["N", 0.8333, 0.6667, 0.1831], ["N", 0.8333, 0.1667, 0.1831], ["Ga", 0.0, 0.5, 0.2256], ["Ga", 0.1667, 0.8333, 0.2256], ["Ga", 0.0, 0.0, 0.2256], ["Ga", 0.1667, 0.3333, 0.2256], ["Ga", 0.3333, 0.6667, 0.2256], ["Ga", 0.3333, 0.1667, 0.2256], ["Ga", 0.5, 0.5, 0.2256], ["Ga", 0.6667, 0.8333, 0.2256], ["Ga", 0.5, 0.0, 0.2256], ["Ga", 0.6667, 0.3333, 0.2256], ["Ga", 0.8333, 0.6667, 0.2256], ["Ga", 0.8333, 0.1667, 0.2256], ["N", 0.1667, 0.6667, 0.2395], ["N", 0.3333, 1.0, 0.2395], ["N", 0.1667, 0.1667, 0.2395], ["N", 0.3333, 0.5, 0.2395], ["N", 0.5, 0.8333, 0.2395], ["N", 0.5, 0.3333, 0.2395], ["N", 0.6667, 0.6667, 0.2395], ["N", 0.8333, 1.0, 0.2395], ["N", 0.6667, 0.1667, 0.2395], ["N", 0.8333, 0.5, 0.2395], ["N", 0.0, 0.8333, 0.2395], ["N", 1.0, 0.3333, 0.2395], ["H", 0.3333, 1.0, 0.2616], ["H", 0.1667, 0.1667, 0.2616], ["H", 0.3333, 0.5, 0.2616], ["H", 0.5, 0.8333, 0.2616], ["H", 0.6667, 0.6667, 0.2616], ["H", 0.6667, 0.1667, 0.2616], ["H", 0.8333, 0.5, 0.2616], ["H", 0.0, 0.8333, 0.2616], ["H", 1.0, 0.3333, 0.2616], ["La", 0.9378, 0.299, 0.9292], ["La", 0.1429, 0.7467, 0.8248], ["O", 0.7365, 0.7109, 0.8111], ["O", 0.5141, 0.0287, 0.8829], ["Be", 0.9543, 0.0676, 0.7202], ["O", 0.0004, 0.8523, 0.686], ["Be", 0.0043, 0.7258, 0.6695], ["O", 0.4985, 0.043, 0.9579], ["O", 0.357, 0.7899, 0.9047], ["La", 0.765, 0.5113, 0.7979], ["Be", 0.3456, 0.6454, 0.8929], ["La", 0.3612, 0.1163, 0.7896], ["La", 0.4386, 0.8115, 0.6745], ["O", 0.1234, 0.6086, 0.7467], ["La", 0.8184, 0.5477, 0.8791], ["O", 0.4224, 0.3716, 0.9015], ["O", 0.0377, 0.7708, 0.8972], ["O", 0.4989, 0.6543, 0.9007], ["La", 0.4119, 0.1903, 0.8694], ["Be", 0.0466, 0.5167, 0.6832], ["La", 0.2452, 0.0026, 0.6853], ["O", 0.3247, 0.6621, 0.9606], ["O", 0.0451, 0.4809, 0.6483], ["O", 0.4315, 0.7038, 0.76], ["O", 0.9846, 0.4891, 0.9638], ["Be", 0.1903, 0.2532, 0.8133], ["La", 0.7448, 0.1771, 0.7694], ["O", 0.2681, 0.9049, 0.8623], ["Be", 0.9838, 0.5928, 0.7571], ["O", 0.9334, 0.5471, 0.8372], ["Be", 0.3572, 0.5602, 0.7077], ["O", 0.8113, 0.1297, 0.964], ["Be", 0.14, 0.1878, 0.6622], ["O", 0.3198, 0.4204, 0.7247], ["O", 0.3273, 0.1483, 0.9609], ["Be", 0.451, 0.9872, 0.7285], ["O", 0.4357, 0.4923, 0.9527], ["O", 0.6939, 0.3352, 0.6448], ["O", 0.9469, 0.3434, 0.6921], ["O", 0.8424, 0.0149, 0.9168], ["O", 0.1636, 0.3561, 0.9612], ["Be", 0.6712, 0.2267, 0.8372], ["La", 0.9335, 0.8946, 0.7875], ["O", 0.9979, 0.6182, 0.6946], ["O", 0.4081, 0.2758, 0.6961], ["La", 0.8944, 0.0371, 0.8671], ["O", 0.146, 0.3301, 0.6511], ["Be", 0.9861, 0.9866, 0.683], ["O", 0.1104, 0.025, 0.8707], ["Be", 0.6258, 0.7229, 0.8287], ["Be", 0.2107, 0.5165, 0.66], ["Be", 0.3569, 0.9243, 0.8914], ["N", 0.8319, 0.4516, 0.7461], ["O", 0.3077, 0.8603, 0.7151], ["Be", 0.1339, 0.0631, 0.8355], ["O", 0.467, 0.6448, 0.8231], ["O", 0.7565, 0.7115, 0.8927], ["Be", 0.8418, 0.4849, 0.951], ["N", 0.014, 0.115, 0.8194], ["Be", 0.0272, 0.1803, 0.7815], ["O", 0.6996, 0.3367, 0.9604], ["O", 0.9767, 0.6916, 0.7809], ["Be", 0.8239, 0.009, 0.6616], ["O", 0.5117, 0.1286, 0.8259], ["Be", 0.8475, 0.017, 0.9525], ["Be", 0.4458, 0.8206, 0.7801], ["La", 0.3907, 0.4934, 0.7807], ["O", 0.6974, 0.1798, 0.917], ["O", 0.7464, 0.1414, 0.8546], ["Be", 0.3167, 0.0108, 0.9469], ["N", 0.121, 0.1448, 0.6992], ["La", 0.5809, 0.4081, 0.7326], ["O", 0.4786, 0.121, 0.7446], ["Be", 0.7143, 0.4716, 0.6587], ["Be", 0.9883, 0.3134, 0.6601], ["Be", 0.2003, 0.6887, 0.7188], ["La", 0.9074, 0.8221, 0.9315], ["Be", 0.155, 0.9171, 0.8842], ["O", 0.0053, 0.043, 0.6484], ["N", 0.2203, 0.5735, 0.6952], ["O", 0.2872, 0.2048, 0.8301], ["O", 0.1328, 0.9481, 0.8123], ["La", 0.5754, 0.909, 0.9287], ["O", 0.8497, 0.1663, 0.6488], ["La", 0.5105, 0.9188, 0.8388], ["O", 0.6897, 0.8695, 0.6484], ["O", 0.7647, 0.3012, 0.8097], ["La", 0.658, 0.8484, 0.7405], ["O", 0.8933, 0.4843, 0.9168], ["Be", 0.3205, 0.5476, 0.838], ["O", 0.5825, 0.9942, 0.7147], ["O", 0.3458, 0.8466, 0.7986], ["La", 0.0821, 0.3856, 0.7349], ["O", 0.6954, 0.6557, 0.7359], ["O", 0.9989, 0.0328, 0.9605], ["O", 0.2355, 0.5018, 0.9155], ["O", 0.2906, 0.0071, 0.9116], ["O", 0.0435, 0.2962, 0.8818], ["O", 0.5012, 0.0277, 0.6511], ["O", 0.1549, 0.8108, 0.6508], ["O", 0.5068, 0.6773, 0.6998], ["La", 0.7312, 0.7179, 0.6843], ["La", 0.6953, 0.1991, 0.682], ["Be", 0.6342, 0.7244, 0.8826], ["O", 0.9867, 0.3056, 0.7819], ["Be", 0.4286, 0.324, 0.664], ["N", 0.2419, 0.5796, 0.8628], ["O", 0.7271, 0.4533, 0.6925], ["O", 0.7159, 0.8561, 0.9602], ["O", 0.2302, 0.4135, 0.8193], ["O", 0.5451, 0.4668, 0.6508], ["Be", 0.2927, 0.5127, 0.9494], ["Be", 0.4678, 0.512, 0.9178], ["Be", 0.8621, 0.5114, 0.7123], ["La", 0.143, 0.6759, 0.9308], ["La", 0.2303, 0.2294, 0.9309], ["O", 0.842, 0.6333, 0.6492], ["O", 0.1902, 0.8662, 0.9604], ["O", 0.2013, 0.2449, 0.7774], ["N", 0.9162, 0.067, 0.7543], ["N", 0.8365, 0.9697, 0.6958], ["Be", 0.1722, 0.4464, 0.8845], ["O", 0.3398, 0.6249, 0.6434], ["O", 0.6603, 0.3051, 0.8667], ["La", 0.9907, 0.3537, 0.8324], ["O", 0.6627, 0.825, 0.8559], ["Be", 0.6295, 0.192, 0.9456], ["O", 0.6047, 0.9437, 0.7848], ["Be", 0.2727, 0.2749, 0.7089], ["Be", 0.6634, 0.1676, 0.8834], ["O", 0.301, 0.1985, 0.6475], ["O", 0.5241, 0.3774, 0.7818], ["O", 0.8404, 0.627, 0.9599]]}, "structure_after_r2scan": {"lattice_angstrom": [[9.567, 5.524, 0.0], [-9.567, 5.524, 0.0], [0.0, 0.0, 46.053]], "sites_fractional": [["Ga", 0.0047, 0.4998, 0.6092], ["Ga", 0.1677, 0.8302, 0.612], ["Ga", 0.0003, 0.0019, 0.6089], ["Ga", 0.1666, 0.3326, 0.6084], ["Ga", 0.3343, 0.6594, 0.6053], ["Ga", 0.3292, 0.1689, 0.6086], ["Ga", 0.506, 0.4964, 0.611], ["Ga", 0.6689, 0.8365, 0.6087], ["Ga", 0.501, 0.006, 0.6109], ["Ga", 0.6699, 0.331, 0.6065], ["Ga", 0.8385, 0.6647, 0.6093], ["Ga", 0.8343, 0.1649, 0.6074], ["N", 0.1681, 0.6669, 0.5949], ["N", 0.3312, 0.0005, 0.5969], ["N", 0.1639, 0.1664, 0.5942], ["N", 0.338, 0.4913, 0.5943], ["N", 0.5, 0.836, 0.5959], ["N", 0.501, 0.3298, 0.5948], ["N", 0.6693, 0.6665, 0.5966], ["N", 0.8352, 0.9999, 0.594], ["N", 0.6676, 0.163, 0.5944], ["N", 0.8393, 0.5004, 0.5945], ["N", 0.0028, 0.8348, 0.5967], ["N", 0.001, 0.3326, 0.5945], ["Ga", 0.166, 0.6671, 0.5528], ["Ga", 0.3328, 0.9997, 0.5538], ["Ga", 0.1661, 0.1668, 0.5524], ["Ga", 0.3342, 0.4976, 0.5524], ["Ga", 0.5007, 0.835, 0.5532], ["Ga", 0.4995, 0.3331, 0.5528], ["Ga", 0.6667, 0.6662, 0.5536], ["Ga", 0.834, 0.0001, 0.5523], ["Ga", 0.6664, 0.1655, 0.5524], ["Ga", 0.8348, 0.5005, 0.5525], ["Ga", 0.0008, 0.8338, 0.5536], ["Ga", 0.0003, 0.3336, 0.5525], ["N", 0.0, 0.5, 0.539], ["N", 0.1667, 0.8333, 0.539], ["N", 0.0, 0.0, 0.539], ["N", 0.1667, 0.3333, 0.539], ["N", 0.3333, 0.6667, 0.539], ["N", 0.3333, 0.1667, 0.539], ["N", 0.5, 0.5, 0.539], ["N", 0.6667, 0.8333, 0.539], ["N", 0.5, 0.0, 0.539], ["N", 0.6667, 0.3333, 0.539], ["N", 0.8333, 0.6667, 0.539], ["N", 0.8333, 0.1667, 0.539], ["Ga", 0.0, 0.5, 0.4965], ["Ga", 0.1667, 0.8333, 0.4965], ["Ga", 0.0, 0.0, 0.4965], ["Ga", 0.1667, 0.3333, 0.4965], ["Ga", 0.3333, 0.6667, 0.4965], ["Ga", 0.3333, 0.1667, 0.4965], ["Ga", 0.5, 0.5, 0.4965], ["Ga", 0.6667, 0.8333, 0.4965], ["Ga", 0.5, 0.0, 0.4965], ["Ga", 0.6667, 0.3333, 0.4965], ["Ga", 0.8333, 0.6667, 0.4965], ["Ga", 0.8333, 0.1667, 0.4965], ["N", 0.1667, 0.6667, 0.4826], ["N", 0.3333, 1.0, 0.4826], ["N", 0.1667, 0.1667, 0.4826], ["N", 0.3333, 0.5, 0.4826], ["N", 0.5, 0.8333, 0.4826], ["N", 0.5, 0.3333, 0.4826], ["N", 0.6667, 0.6667, 0.4826], ["N", 0.8333, 1.0, 0.4826], ["N", 0.6667, 0.1667, 0.4826], ["N", 0.8333, 0.5, 0.4826], ["N", 0.0, 0.8333, 0.4826], ["N", 1.0, 0.3333, 0.4826], ["Ga", 0.1667, 0.6667, 0.4401], ["Ga", 0.3333, 1.0, 0.4401], ["Ga", 0.1667, 0.1667, 0.4401], ["Ga", 0.3333, 0.5, 0.4401], ["Ga", 0.5, 0.8333, 0.4401], ["Ga", 0.5, 0.3333, 0.4401], ["Ga", 0.6667, 0.6667, 0.4401], ["Ga", 0.8333, 1.0, 0.4401], ["Ga", 0.6667, 0.1667, 0.4401], ["Ga", 0.8333, 0.5, 0.4401], ["Ga", 0.0, 0.8333, 0.4401], ["Ga", 1.0, 0.3333, 0.4401], ["N", 0.0, 0.5, 0.4262], ["N", 0.1667, 0.8333, 0.4262], ["N", 0.0, 0.0, 0.4262], ["N", 0.1667, 0.3333, 0.4262], ["N", 0.3333, 0.6667, 0.4262], ["N", 0.3333, 0.1667, 0.4262], ["N", 0.5, 0.5, 0.4262], ["N", 0.6667, 0.8333, 0.4262], ["N", 0.5, 0.0, 0.4262], ["N", 0.6667, 0.3333, 0.4262], ["N", 0.8333, 0.6667, 0.4262], ["N", 0.8333, 0.1667, 0.4262], ["Ga", 0.0, 0.5, 0.3837], ["Ga", 0.1667, 0.8333, 0.3837], ["Ga", 0.0, 0.0, 0.3837], ["Ga", 0.1667, 0.3333, 0.3837], ["Ga", 0.3333, 0.6667, 0.3837], ["Ga", 0.3333, 0.1667, 0.3837], ["Ga", 0.5, 0.5, 0.3837], ["Ga", 0.6667, 0.8333, 0.3837], ["Ga", 0.5, 0.0, 0.3837], ["Ga", 0.6667, 0.3333, 0.3837], ["Ga", 0.8333, 0.6667, 0.3837], ["Ga", 0.8333, 0.1667, 0.3837], ["N", 0.1667, 0.6667, 0.3698], ["N", 0.3333, 1.0, 0.3698], ["N", 0.1667, 0.1667, 0.3698], ["N", 0.3333, 0.5, 0.3698], ["N", 0.5, 0.8333, 0.3698], ["N", 0.5, 0.3333, 0.3698], ["N", 0.6667, 0.6667, 0.3698], ["N", 0.8333, 1.0, 0.3698], ["N", 0.6667, 0.1667, 0.3698], ["N", 0.8333, 0.5, 0.3698], ["N", 0.0, 0.8333, 0.3698], ["N", 1.0, 0.3333, 0.3698], ["H", 0.3333, 1.0, 0.3476], ["H", 0.1667, 0.1667, 0.3476], ["H", 0.3333, 0.5, 0.3476], ["H", 0.5, 0.8333, 0.3476], ["H", 0.6667, 0.6667, 0.3476], ["H", 0.6667, 0.1667, 0.3476], ["H", 0.8333, 0.5, 0.3476], ["H", 0.0, 0.8333, 0.3476], ["H", 1.0, 0.3333, 0.3476], ["Ga", 0.999, 0.4995, 0.0031], ["Ga", 0.1664, 0.8377, 0.0008], ["Ga", 0.0009, 0.0051, 0.0006], ["Ga", 0.1627, 0.3353, 0.0014], ["Ga", 0.3313, 0.6704, 0.0004], ["Ga", 0.3327, 0.1664, 0.0005], ["Ga", 0.489, 0.5005, 0.9944], ["Ga", 0.6712, 0.8356, 0.9996], ["Ga", 0.5011, 0.0077, 0.9996], ["Ga", 0.6683, 0.3358, 0.0005], ["Ga", 0.8306, 0.6602, 1.0], ["Ga", 0.8302, 0.1644, 0.0032], ["N", 0.1656, 0.6709, 0.0147], ["N", 0.3341, 0.002, 0.0147], ["N", 0.1681, 0.1699, 0.0143], ["N", 0.3326, 0.5027, 0.0138], ["N", 0.5028, 0.8388, 0.0124], ["N", 0.4992, 0.3389, 0.0114], ["N", 0.6605, 0.6614, 0.0114], ["N", 0.8337, 0.9988, 0.0158], ["N", 0.665, 0.1691, 0.0151], ["N", 0.8314, 0.4992, 0.0158], ["N", 0.9961, 0.8336, 0.0132], ["N", 0.9973, 0.332, 0.0157], ["Ga", 0.167, 0.6676, 0.0567], ["Ga", 0.3338, 0.0003, 0.0566], ["Ga", 0.1667, 0.167, 0.0565], ["Ga", 0.3343, 0.5005, 0.0559], ["Ga", 0.5008, 0.8347, 0.0556], ["Ga", 0.5, 0.3354, 0.0551], ["Ga", 0.6648, 0.665, 0.055], ["Ga", 0.8334, 0.9993, 0.0571], ["Ga", 0.666, 0.167, 0.0569], ["Ga", 0.8328, 0.4998, 0.0572], ["Ga", 0.9992, 0.8332, 0.056], ["Ga", 0.9999, 0.333, 0.0573], ["N", 0.0, 0.5, 0.0703], ["N", 0.1667, 0.8333, 0.0703], ["N", 0.0, 0.0, 0.0703], ["N", 0.1667, 0.3333, 0.0703], ["N", 0.3333, 0.6667, 0.0703], ["N", 0.3333, 0.1667, 0.0703], ["N", 0.5, 0.5, 0.0703], ["N", 0.6667, 0.8333, 0.0703], ["N", 0.5, 0.0, 0.0703], ["N", 0.6667, 0.3333, 0.0703], ["N", 0.8333, 0.6667, 0.0703], ["N", 0.8333, 0.1667, 0.0703], ["Ga", 0.0, 0.5, 0.1128], ["Ga", 0.1667, 0.8333, 0.1128], ["Ga", 0.0, 0.0, 0.1128], ["Ga", 0.1667, 0.3333, 0.1128], ["Ga", 0.3333, 0.6667, 0.1128], ["Ga", 0.3333, 0.1667, 0.1128], ["Ga", 0.5, 0.5, 0.1128], ["Ga", 0.6667, 0.8333, 0.1128], ["Ga", 0.5, 0.0, 0.1128], ["Ga", 0.6667, 0.3333, 0.1128], ["Ga", 0.8333, 0.6667, 0.1128], ["Ga", 0.8333, 0.1667, 0.1128], ["N", 0.1667, 0.6667, 0.1267], ["N", 0.3333, 1.0, 0.1267], ["N", 0.1667, 0.1667, 0.1267], ["N", 0.3333, 0.5, 0.1267], ["N", 0.5, 0.8333, 0.1267], ["N", 0.5, 0.3333, 0.1267], ["N", 0.6667, 0.6667, 0.1267], ["N", 0.8333, 1.0, 0.1267], ["N", 0.6667, 0.1667, 0.1267], ["N", 0.8333, 0.5, 0.1267], ["N", 0.0, 0.8333, 0.1267], ["N", 1.0, 0.3333, 0.1267], ["Ga", 0.1667, 0.6667, 0.1692], ["Ga", 0.3333, 1.0, 0.1692], ["Ga", 0.1667, 0.1667, 0.1692], ["Ga", 0.3333, 0.5, 0.1692], ["Ga", 0.5, 0.8333, 0.1692], ["Ga", 0.5, 0.3333, 0.1692], ["Ga", 0.6667, 0.6667, 0.1692], ["Ga", 0.8333, 1.0, 0.1692], ["Ga", 0.6667, 0.1667, 0.1692], ["Ga", 0.8333, 0.5, 0.1692], ["Ga", 0.0, 0.8333, 0.1692], ["Ga", 1.0, 0.3333, 0.1692], ["N", 0.0, 0.5, 0.1831], ["N", 0.1667, 0.8333, 0.1831], ["N", 0.0, 0.0, 0.1831], ["N", 0.1667, 0.3333, 0.1831], ["N", 0.3333, 0.6667, 0.1831], ["N", 0.3333, 0.1667, 0.1831], ["N", 0.5, 0.5, 0.1831], ["N", 0.6667, 0.8333, 0.1831], ["N", 0.5, 0.0, 0.1831], ["N", 0.6667, 0.3333, 0.1831], ["N", 0.8333, 0.6667, 0.1831], ["N", 0.8333, 0.1667, 0.1831], ["Ga", 0.0, 0.5, 0.2256], ["Ga", 0.1667, 0.8333, 0.2256], ["Ga", 0.0, 0.0, 0.2256], ["Ga", 0.1667, 0.3333, 0.2256], ["Ga", 0.3333, 0.6667, 0.2256], ["Ga", 0.3333, 0.1667, 0.2256], ["Ga", 0.5, 0.5, 0.2256], ["Ga", 0.6667, 0.8333, 0.2256], ["Ga", 0.5, 0.0, 0.2256], ["Ga", 0.6667, 0.3333, 0.2256], ["Ga", 0.8333, 0.6667, 0.2256], ["Ga", 0.8333, 0.1667, 0.2256], ["N", 0.1667, 0.6667, 0.2395], ["N", 0.3333, 1.0, 0.2395], ["N", 0.1667, 0.1667, 0.2395], ["N", 0.3333, 0.5, 0.2395], ["N", 0.5, 0.8333, 0.2395], ["N", 0.5, 0.3333, 0.2395], ["N", 0.6667, 0.6667, 0.2395], ["N", 0.8333, 1.0, 0.2395], ["N", 0.6667, 0.1667, 0.2395], ["N", 0.8333, 0.5, 0.2395], ["N", 0.0, 0.8333, 0.2395], ["N", 1.0, 0.3333, 0.2395], ["H", 0.3333, 1.0, 0.2616], ["H", 0.1667, 0.1667, 0.2616], ["H", 0.3333, 0.5, 0.2616], ["H", 0.5, 0.8333, 0.2616], ["H", 0.6667, 0.6667, 0.2616], ["H", 0.6667, 0.1667, 0.2616], ["H", 0.8333, 0.5, 0.2616], ["H", 0.0, 0.8333, 0.2616], ["H", 1.0, 0.3333, 0.2616], ["La", 0.9352, 0.3005, 0.9289], ["La", 0.1334, 0.7476, 0.825], ["O", 0.7399, 0.7168, 0.8135], ["O", 0.5029, 0.0329, 0.884], ["Be", 0.9524, 0.0695, 0.7201], ["O", 0.0044, 0.8569, 0.6871], ["Be", 0.0154, 0.7343, 0.6708], ["O", 0.5115, 0.0452, 0.9593], ["O", 0.35, 0.7929, 0.9049], ["La", 0.7595, 0.5107, 0.7983], ["Be", 0.3378, 0.6472, 0.8934], ["La", 0.3504, 0.1284, 0.7878], ["La", 0.4212, 0.8046, 0.6742], ["O", 0.1132, 0.5962, 0.7462], ["La", 0.806, 0.5429, 0.8793], ["O", 0.4145, 0.3727, 0.9016], ["O", 0.0248, 0.7684, 0.8961], ["O", 0.4861, 0.6543, 0.9022], ["La", 0.3994, 0.1872, 0.8684], ["Be", 0.0443, 0.5097, 0.6829], ["La", 0.2519, 0.0157, 0.6899], ["O", 0.3155, 0.6594, 0.9612], ["O", 0.04, 0.4768, 0.6482], ["O", 0.4361, 0.7038, 0.7606], ["O", 0.9822, 0.4904, 0.9639], ["Be", 0.1803, 0.2562, 0.8131], ["La", 0.7459, 0.1824, 0.7697], ["O", 0.2596, 0.9054, 0.8626], ["Be", 0.9769, 0.5842, 0.7575], ["O", 0.9254, 0.5464, 0.8376], ["Be", 0.3543, 0.5602, 0.7075], ["O", 0.8177, 0.1343, 0.9641], ["Be", 0.1421, 0.1887, 0.6617], ["O", 0.3236, 0.4246, 0.7253], ["O", 0.3186, 0.1447, 0.9607], ["Be", 0.4194, 0.9671, 0.7283], ["O", 0.4308, 0.4927, 0.9531], ["O", 0.6948, 0.3391, 0.6454], ["O", 0.9424, 0.3399, 0.692], ["O", 0.8433, 0.0163, 0.9167], ["O", 0.1595, 0.3539, 0.9616], ["Be", 0.6589, 0.2234, 0.8368], ["La", 0.9264, 0.8897, 0.7857], ["O", 0.0063, 0.6193, 0.6958], ["O", 0.411, 0.286, 0.6956], ["La", 0.8869, 0.038, 0.866], ["O", 0.1437, 0.3288, 0.6507], ["Be", 0.9886, 0.99, 0.6831], ["O", 0.0996, 0.0221, 0.8691], ["Be", 0.6238, 0.7206, 0.8311], ["Be", 0.2072, 0.507, 0.6597], ["Be", 0.3464, 0.9254, 0.8919], ["N", 0.8219, 0.4483, 0.7462], ["O", 0.2913, 0.8374, 0.7131], ["Be", 0.1242, 0.0638, 0.834], ["O", 0.4665, 0.6283, 0.826], ["O", 0.7335, 0.6943, 0.8949], ["Be", 0.8388, 0.4851, 0.9511], ["N", 0.0071, 0.1157, 0.8186], ["Be", 0.0178, 0.1779, 0.7821], ["O", 0.6985, 0.3374, 0.9607], ["O", 0.9714, 0.6866, 0.7807], ["Be", 0.8281, 0.0123, 0.6607], ["O", 0.4994, 0.1262, 0.825], ["Be", 0.8466, 0.0174, 0.9523], ["Be", 0.445, 0.8158, 0.7812], ["La", 0.3854, 0.4963, 0.7822], ["O", 0.6945, 0.1803, 0.9168], ["O", 0.7339, 0.1398, 0.8547], ["Be", 0.2852, 0.0041, 0.9459], ["N", 0.1223, 0.1496, 0.6996], ["La", 0.5835, 0.4341, 0.7313], ["O", 0.3905, 0.0813, 0.7389], ["Be", 0.7303, 0.4796, 0.6591], ["Be", 0.984, 0.311, 0.6597], ["Be", 0.1737, 0.6716, 0.7164], ["La", 0.8962, 0.8172, 0.9309], ["Be", 0.1416, 0.9142, 0.8831], ["O", 0.0035, 0.0437, 0.6486], ["N", 0.2137, 0.5615, 0.6944], ["O", 0.2778, 0.2087, 0.8296], ["O", 0.1287, 0.9524, 0.8106], ["La", 0.5732, 0.9144, 0.9277], ["O", 0.8486, 0.1664, 0.6484], ["La", 0.5005, 0.9181, 0.8397], ["O", 0.6946, 0.8713, 0.6478], ["O", 0.7556, 0.3007, 0.8099], ["La", 0.6548, 0.8587, 0.7396], ["O", 0.8871, 0.4847, 0.9171], ["Be", 0.3144, 0.5449, 0.8392], ["O", 0.5682, 0.0059, 0.7172], ["O", 0.3369, 0.8145, 0.8018], ["La", 0.0816, 0.376, 0.7352], ["O", 0.7071, 0.676, 0.7361], ["O", 0.9947, 0.0262, 0.9606], ["O", 0.2227, 0.5003, 0.9164], ["O", 0.2723, 0.0042, 0.9116], ["O", 0.0378, 0.296, 0.8818], ["O", 0.506, 0.0281, 0.6512], ["O", 0.1619, 0.8135, 0.6519], ["O", 0.5038, 0.6797, 0.6996], ["La", 0.732, 0.7247, 0.683], ["La", 0.6921, 0.1956, 0.6822], ["Be", 0.6197, 0.7192, 0.8839], ["O", 0.9797, 0.3056, 0.7823], ["Be", 0.4285, 0.3296, 0.6633], ["N", 0.2375, 0.5799, 0.8637], ["O", 0.733, 0.466, 0.6926], ["O", 0.7111, 0.8588, 0.9602], ["O", 0.2197, 0.4154, 0.8195], ["O", 0.5404, 0.4725, 0.6503], ["Be", 0.2849, 0.512, 0.9497], ["Be", 0.4637, 0.5139, 0.9182], ["Be", 0.8629, 0.5113, 0.7127], ["La", 0.1349, 0.6749, 0.9302], ["La", 0.2246, 0.2314, 0.93], ["O", 0.8488, 0.6373, 0.6493], ["O", 0.1792, 0.8621, 0.9608], ["O", 0.1937, 0.25, 0.7772], ["N", 0.9121, 0.0704, 0.754], ["N", 0.8375, 0.9744, 0.6953], ["Be", 0.1657, 0.4468, 0.8848], ["O", 0.3348, 0.6197, 0.6432], ["O", 0.6484, 0.3037, 0.8662], ["La", 0.9841, 0.358, 0.8328], ["O", 0.6535, 0.8237, 0.858], ["Be", 0.6304, 0.1921, 0.946], ["O", 0.5967, 0.9485, 0.7849], ["Be", 0.2758, 0.2817, 0.7088], ["Be", 0.6541, 0.169, 0.8834], ["O", 0.2996, 0.2001, 0.6478], ["O", 0.5193, 0.3783, 0.7799], ["O", 0.8378, 0.6272, 0.9604]]}, "definitions": "The barrier for holes is the channel's valence edge less the insulator's, and that for electrons is the insulator's conduction edge less the channel's. By our own rule, the glass's valence edge passes over one filled level for every 20 anions, which in oxides usually puts it 0.2 to 0.7 eV under the highest, and with nitrogen can put it further. Its conduction edge passes over up to as many empty levels that are spread over fewer than ten atoms.", "run_times": ["r²SCAN and HSE06 on the channel's crystal (4 atoms): 11 s on 16 vCPUs (Intel Xeon).", "melt, quench and vibrations of the glass with PET-MAD, 6 runs (118 atoms): 1,017 to 1,913 s each on 4 vCPUs (AMD EPYC, Intel Xeon).", "r²SCAN relaxation of the glass in the DFT code, 6 runs (118 atoms): 192 to 790 s each on 16 vCPUs (AMD EPYC, Intel Xeon).", "levels of the glass in the DFT code, once with HSE06 and twice with dielectric-dependent PBE0, 6 runs (118 atoms): 216 to 395 s each on 16 vCPUs (AMD EPYC, Intel Xeon).", "melt and quench of the insulator on the channel with PET-MAD, 10 runs (301 atoms): 750 to 2,170 s each on 16 vCPUs (AMD EPYC, Intel Xeon).", "r²SCAN relaxation of the stack in the DFT code, 10 runs (391 atoms): 477 to 1,384 s each on 16 vCPUs (AMD EPYC, Intel Xeon)."]}